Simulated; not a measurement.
{"series": "The Al–Pd system: Hall coefficients", "what_changes": "the structure, and the share of Pd where the formulas differ", "about": "These values are gathered from the members' own records, and the series may have further members that aren't given here. A pair of members is compared in the methods that have both. The methods disagree on it if two put it in opposite orders, each by more than any stated margin, and it's otherwise too close to tell if one is within that margin. Signs are counted likewise. A percentage is null where the mean size is within the margin. Agreement between methods doesn't show that they're right.", "quantities": [{"quantity": "the mean weak-field Hall coefficient at 295 K, for equal mean free paths, in 1e-10 m³/C", "methods_and_checks": ["Plane-wave PAW DFT, on perfect crystals at zero pressure, some of which may really be disordered, or stable only at another pressure or temperature. The main method is r²SCAN. Every method takes the main one's 0 K lattice. The transport is semiclassical, and the scattering isn't calculated: all states are assumed to have equal paths. The mean is a third of the Hall tensor's trace, and is negative for electrons. Our Hall coefficients missed their lab check, which was fixed beforehand for equal paths. In 15 nonmagnetic compounds at room temperature, two of them silicides and none an aluminide, the main method's differed from the measured ones by a median 59%, with one sign wrong, and 5 of 14 elements' signs were wrong too. For equal times the compounds' differed by 57%, with no sign wrong. With the phonons' own scattering they differed by 39%, with no sign wrong, in the 14 that gave a value. Most of the measurements are of films or were read off figures, and three doubtful ones were left out. Other studies of three of our worst misses, which we looked for only afterwards, differ from those used by up to tenfold and lie nearer to ours, so these figures may overstate our errors up to twofold."], "members": [{"member": "PdAl2 (Fm-3m)", "note": "In HSE06 the program warned of a possible lower state, with a gap or unpaired spins, though true metals can get that warning too. None was searched for.", "r²SCAN": 0.535, "PBEsol": 0.523, "LAK": 0.542, "HSE06": 0.528, "r²SCAN with spin–orbit coupling": 0.539}, {"member": "Pd2Al3 (P-3m1)", "note": "In HSE06 the program warned of a possible lower state, with a gap or unpaired spins, though true metals can get that warning too. None was searched for.", "r²SCAN": 2.39, "PBEsol": 2.21, "LAK": 2.57, "HSE06": 2.29, "r²SCAN with spin–orbit coupling": 2.39}, {"member": "PdAl (P2_13)", "r²SCAN": 7.16, "PBEsol": 7.51, "LAK": 6.77, "HSE06": 7.21, "r²SCAN with spin–orbit coupling": 7.08}, {"member": "PdAl (Pm-3m)", "r²SCAN": 0.66, "PBEsol": 0.645, "LAK": 0.672, "HSE06": 0.655, "r²SCAN with spin–orbit coupling": 0.649}, {"member": "Pd5Al3 (Pbam)", "note": "In HSE06 the program warned of a possible lower state, with a gap or unpaired spins, though true metals can get that warning too. None was searched for. For a field along at least one axis, the Hall coefficient's sign depends on the scattering.", "r²SCAN": -4.05, "PBEsol": -4.19, "LAK": -3.93, "HSE06": -3.97, "r²SCAN with spin–orbit coupling": -4.07}, {"member": "Pd2Al (Pnma)", "note": "The mean Hall coefficient's sign depends on the scattering: r²SCAN's for equal paths is the opposite of that for equal times, and so may be wrong. In r²SCAN its bands' parts of the mean Hall coefficient for equal paths nearly cancel, so unequal scattering could change even its sign.", "r²SCAN": -0.279, "PBEsol": -0.184, "LAK": -0.332, "HSE06": -0.648, "r²SCAN with spin–orbit coupling": -0.22}], "agreement": {"margin": 0.05, "all methods": {"on_each_member's_sign": {"agree": 6, "disagree": 0}, "on_each_pair's_order": {"agree": 15, "disagree": 0}}, "PBEsol against r²SCAN": {"on_each_member's_sign": {"agree": 6, "disagree": 0}, "on_each_pair's_order": {"agree": 15, "disagree": 0}, "mean_difference": 0.0163, "mean_absolute_difference_as_percent_of_the_mean_size": 5.3, "mean_absolute_difference_in_changes_between_members_as_percent_of_their_mean_size": 5.2}, "LAK against r²SCAN": {"on_each_member's_sign": {"agree": 6, "disagree": 0}, "on_each_pair's_order": {"agree": 15, "disagree": 0}, "mean_difference": -0.0207, "mean_absolute_difference_as_percent_of_the_mean_size": 5.1, "mean_absolute_difference_in_changes_between_members_as_percent_of_their_mean_size": 5.3}, "HSE06 against r²SCAN": {"on_each_member's_sign": {"agree": 6, "disagree": 0}, "on_each_pair's_order": {"agree": 15, "disagree": 0}, "mean_difference": -0.0585, "mean_absolute_difference_as_percent_of_the_mean_size": 4.1, "mean_absolute_difference_in_changes_between_members_as_percent_of_their_mean_size": 4.2}, "r²SCAN with spin–orbit coupling against r²SCAN": {"on_each_member's_sign": {"agree": 6, "disagree": 0}, "on_each_pair's_order": {"agree": 15, "disagree": 0}, "mean_difference": -0.008, "mean_absolute_difference_as_percent_of_the_mean_size": 1.2, "mean_absolute_difference_in_changes_between_members_as_percent_of_their_mean_size": 1.2}}}, {"quantity": "the mean weak-field Hall coefficient at 295 K, for equal relaxation times, in 1e-10 m³/C", "methods_and_checks": ["Plane-wave PAW DFT, on perfect crystals at zero pressure, some of which may really be disordered, or stable only at another pressure or temperature. The main method is r²SCAN. Every method takes the main one's 0 K lattice. The transport is semiclassical, and the scattering isn't calculated: all states are assumed to have equal times. The mean is a third of the Hall tensor's trace, and is negative for electrons. Our Hall coefficients missed their lab check, which was fixed beforehand for equal paths. In 15 nonmagnetic compounds at room temperature, two of them silicides and none an aluminide, the main method's differed from the measured ones by a median 59%, with one sign wrong, and 5 of 14 elements' signs were wrong too. For equal times the compounds' differed by 57%, with no sign wrong. With the phonons' own scattering they differed by 39%, with no sign wrong, in the 14 that gave a value. Most of the measurements are of films or were read off figures, and three doubtful ones were left out. Other studies of three of our worst misses, which we looked for only afterwards, differ from those used by up to tenfold and lie nearer to ours, so these figures may overstate our errors up to twofold."], "members": [{"member": "PdAl2 (Fm-3m)", "note": "In HSE06 the program warned of a possible lower state, with a gap or unpaired spins, though true metals can get that warning too. None was searched for.", "r²SCAN": 0.741, "PBEsol": 0.754, "LAK": 0.707, "HSE06": 0.67, "r²SCAN with spin–orbit coupling": 0.727}, {"member": "Pd2Al3 (P-3m1)", "note": "In HSE06 the program warned of a possible lower state, with a gap or unpaired spins, though true metals can get that warning too. None was searched for.", "r²SCAN": 3.26, "PBEsol": 3.0, "LAK": 3.41, "HSE06": 3.02, "r²SCAN with spin–orbit coupling": 3.22}, {"member": "PdAl (P2_13)", "r²SCAN": 2.36, "PBEsol": 2.69, "LAK": 2.19, "HSE06": 1.84, "r²SCAN with spin–orbit coupling": 2.29}, {"member": "PdAl (Pm-3m)", "r²SCAN": 0.46, "PBEsol": 0.443, "LAK": 0.475, "HSE06": 0.448, "r²SCAN with spin–orbit coupling": 0.459}, {"member": "Pd5Al3 (Pbam)", "note": "In HSE06 the program warned of a possible lower state, with a gap or unpaired spins, though true metals can get that warning too. None was searched for. For a field along at least one axis, the Hall coefficient's sign depends on the scattering.", "r²SCAN": -1.59, "PBEsol": -1.53, "LAK": -1.49, "HSE06": -1.41, "r²SCAN with spin–orbit coupling": -1.56}, {"member": "Pd2Al (Pnma)", "note": "The mean Hall coefficient's sign depends on the scattering: r²SCAN's for equal paths is the opposite of that for equal times, and so may be wrong. In r²SCAN its bands' parts of the mean Hall coefficient for equal paths nearly cancel, so unequal scattering could change even its sign.", "r²SCAN": 1.16, "PBEsol": 1.36, "LAK": 1.02, "HSE06": 1.1, "r²SCAN with spin–orbit coupling": 1.3}], "agreement": {"margin": 0.05, "all methods": {"on_each_member's_sign": {"agree": 6, "disagree": 0}, "on_each_pair's_order": {"agree": 15, "disagree": 0}}, "PBEsol against r²SCAN": {"on_each_member's_sign": {"agree": 6, "disagree": 0}, "on_each_pair's_order": {"agree": 15, "disagree": 0}, "mean_difference": 0.0543, "mean_absolute_difference_as_percent_of_the_mean_size": 9.2, "mean_absolute_difference_in_changes_between_members_as_percent_of_their_mean_size": 12.0}, "LAK against r²SCAN": {"on_each_member's_sign": {"agree": 6, "disagree": 0}, "on_each_pair's_order": {"agree": 15, "disagree": 0}, "mean_difference": -0.0132, "mean_absolute_difference_as_percent_of_the_mean_size": 6.4, "mean_absolute_difference_in_changes_between_members_as_percent_of_their_mean_size": 7.8}, "HSE06 against r²SCAN": {"on_each_member's_sign": {"agree": 6, "disagree": 0}, "on_each_pair's_order": {"agree": 15, "disagree": 0}, "mean_difference": -0.12, "mean_absolute_difference_as_percent_of_the_mean_size": 11.3, "mean_absolute_difference_in_changes_between_members_as_percent_of_their_mean_size": 13.8}, "r²SCAN with spin–orbit coupling against r²SCAN": {"on_each_member's_sign": {"agree": 6, "disagree": 0}, "on_each_pair's_order": {"agree": 15, "disagree": 0}, "mean_difference": 0.0075, "mean_absolute_difference_as_percent_of_the_mean_size": 3.1, "mean_absolute_difference_in_changes_between_members_as_percent_of_their_mean_size": 4.2}}}, {"quantity": "the mean weak-field Hall coefficient at 295 K, for the phonons' own scattering, in 1e-10 m³/C", "methods_and_checks": ["Plane-wave PAW DFT, on perfect crystals at zero pressure, some of which may really be disordered, or stable only at another pressure or temperature. The main method is r²SCAN. The linearised Boltzmann equation was solved at 295 K, at each functional's own 0 K lattice and without spin–orbit coupling, with harmonic phonons and their couplings from density-functional perturbation theory. It leaves out thermal expansion, anharmonicity, defects and all other scattering. The mean is a third of the Hall tensor's trace, and is negative for electrons. Our Hall coefficients missed their lab check, which was fixed beforehand for equal paths. In 15 nonmagnetic compounds at room temperature, two of them silicides and none an aluminide, the main method's differed from the measured ones by a median 59%, with one sign wrong, and 5 of 14 elements' signs were wrong too. For equal times the compounds' differed by 57%, with no sign wrong. With the phonons' own scattering they differed by 39%, with no sign wrong, in the 14 that gave a value. Most of the measurements are of films or were read off figures, and three doubtful ones were left out. Other studies of three of our worst misses, which we looked for only afterwards, differ from those used by up to tenfold and lie nearer to ours, so these figures may overstate our errors up to twofold."], "members": [{"member": "PdAl2 (Fm-3m)", "note": "In HSE06 the program warned of a possible lower state, with a gap or unpaired spins, though true metals can get that warning too. None was searched for.", "r²SCAN": 0.747, "PBEsol": 0.77, "RPBE": 0.795}, {"member": "Pd2Al3 (P-3m1)", "note": "In HSE06 the program warned of a possible lower state, with a gap or unpaired spins, though true metals can get that warning too. None was searched for.", "r²SCAN": 3.03}, {"member": "PdAl (P2_13)", "r²SCAN": 0.893}, {"member": "PdAl (Pm-3m)", "note": "In PBEsol the program puts the Hall tensor's numerical error at over 5%.", "r²SCAN": 0.241, "PBEsol": 0.211, "RPBE": 0.27}], "agreement": {"margin": 0.05, "all methods": {"on_each_member's_sign": {"agree": 2, "disagree": 0}, "on_each_pair's_order": {"agree": 1, "disagree": 0}}, "PBEsol against r²SCAN": {"on_each_member's_sign": {"agree": 2, "disagree": 0}, "on_each_pair's_order": {"agree": 1, "disagree": 0}, "mean_difference": -0.0035, "mean_absolute_difference_as_percent_of_the_mean_size": 5.4, "mean_absolute_difference_in_changes_between_members_as_percent_of_their_mean_size": 10.5}, "RPBE against r²SCAN": {"on_each_member's_sign": {"agree": 2, "disagree": 0}, "on_each_pair's_order": {"agree": 1, "disagree": 0}, "mean_difference": 0.0385, "mean_absolute_difference_as_percent_of_the_mean_size": 7.8, "mean_absolute_difference_in_changes_between_members_as_percent_of_their_mean_size": 3.8}}}, {"quantity": "the transverse magnetoresistance at 295 K, in 10 T and for a path of 10 nm, in %", "methods_and_checks": ["Plane-wave PAW DFT, on perfect crystals at zero pressure, some of which may really be disordered, or stable only at another pressure or temperature. The main method is r²SCAN. Every method takes the main one's 0 K lattice. The transport is semiclassical, and the scattering isn't calculated: all states are assumed to have equal paths. It's a mean over three axes at right angles, and has no lab check."], "members": [{"member": "PdAl2 (Fm-3m)", "note": "In HSE06 the program warned of a possible lower state, with a gap or unpaired spins, though true metals can get that warning too. None was searched for.", "r²SCAN": 0.43, "PBEsol": 0.46, "LAK": 0.44, "HSE06": 0.47, "r²SCAN with spin–orbit coupling": 0.36}, {"member": "Pd2Al3 (P-3m1)", "note": "In HSE06 the program warned of a possible lower state, with a gap or unpaired spins, though true metals can get that warning too. None was searched for.", "r²SCAN": 0.87, "PBEsol": 0.92, "LAK": 0.87, "HSE06": 0.91, "r²SCAN with spin–orbit coupling": 0.72}, {"member": "PdAl (P2_13)", "r²SCAN": 1.7, "PBEsol": 1.7, "LAK": 1.7, "HSE06": 1.7, "r²SCAN with spin–orbit coupling": 2.3}, {"member": "PdAl (Pm-3m)", "r²SCAN": 0.61, "PBEsol": 0.65, "LAK": 0.67, "HSE06": 0.65, "r²SCAN with spin–orbit coupling": 0.5}, {"member": "Pd5Al3 (Pbam)", "note": "In HSE06 the program warned of a possible lower state, with a gap or unpaired spins, though true metals can get that warning too. None was searched for.", "r²SCAN": 2.6, "PBEsol": 2.5, "LAK": 2.6, "HSE06": 2.4, "r²SCAN with spin–orbit coupling": 3.1}, {"member": "Pd2Al (Pnma)", "r²SCAN": 1.7, "PBEsol": 1.6, "LAK": 1.8, "HSE06": 1.7, "r²SCAN with spin–orbit coupling": 2.2}], "agreement": {"margin": 0.01, "all methods": {"on_each_member's_sign": {"agree": 6, "disagree": 0}, "on_each_pair's_order": {"agree": 14, "disagree": 1}}, "PBEsol against r²SCAN": {"on_each_member's_sign": {"agree": 6, "disagree": 0}, "on_each_pair's_order": {"agree": 14, "disagree": 0, "too_close_to_tell": 1}, "mean_difference": -0.0133, "mean_absolute_difference_as_percent_of_the_mean_size": 4.0, "mean_absolute_difference_in_changes_between_members_as_percent_of_their_mean_size": 8.0}, "LAK against r²SCAN": {"on_each_member's_sign": {"agree": 6, "disagree": 0}, "on_each_pair's_order": {"agree": 14, "disagree": 0, "too_close_to_tell": 1}, "mean_difference": 0.0283, "mean_absolute_difference_as_percent_of_the_mean_size": 2.1, "mean_absolute_difference_in_changes_between_members_as_percent_of_their_mean_size": 4.6}, "HSE06 against r²SCAN": {"on_each_member's_sign": {"agree": 6, "disagree": 0}, "on_each_pair's_order": {"agree": 14, "disagree": 0, "too_close_to_tell": 1}, "mean_difference": -0.0133, "mean_absolute_difference_as_percent_of_the_mean_size": 4.0, "mean_absolute_difference_in_changes_between_members_as_percent_of_their_mean_size": 9.1}, "r²SCAN with spin–orbit coupling against r²SCAN": {"on_each_member's_sign": {"agree": 6, "disagree": 0}, "on_each_pair's_order": {"agree": 14, "disagree": 0, "too_close_to_tell": 1}, "mean_difference": 0.212, "mean_absolute_difference_as_percent_of_the_mean_size": 24.4, "mean_absolute_difference_in_changes_between_members_as_percent_of_their_mean_size": 41.1}}}]}